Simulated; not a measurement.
{"formula": "GaSb", "space_group": "P4_2/mnm", "property": "electric field gradients and quadrupole couplings", "method": {"name": "r²SCAN+rVV10", "program": "dft", "known_error": "In our tests on 74 crystals, 83 quadrupole couplings of various elements lay typically 10% from the measured ones, and within 25% four times in five, though small ones can be far off."}, "notes": ["The gradients are for atoms at rest. Vzz is the tensor's principal value of largest size. A coupling is the size of eQVzz/h, for the isotope's tabulated quadrupole moment Q (Stone, IAEA, INDC(NDS)-0833, 2021).", "Spin–orbit coupling is left out, which can move the gradients at and beside Sb. In our tests it moved some heavy elements' by next to nothing, and Bi's in Bi₂Se₃ by over half.", "The remaining notes are on the crystal's structure and ground state.", "With spin–orbit coupling a gap in r²SCAN+rVV10 is usually too narrow, so it needn't be nearer the real one than the gap without."], "caution": "The crystal's structure or ground state is in some doubt; see the notes after the results.", "values": {"sites": {"Ga": {"Vzz_1e21_V_per_m2": 2.22, "asymmetry": 0.06, "isotope": "69Ga", "quadrupole_coupling_size_MHz": 9.16, "highest_NQR_line_MHz": 4.58}, "Sb": {"Vzz_1e21_V_per_m2": 1.49, "asymmetry": 0.05, "Vzz_axis": "at right angles to c", "isotope": "121Sb", "quadrupole_coupling_size_MHz": 19.5, "highest_NQR_line_MHz": 5.85}}}, "structure": {"cell": {"a": 7.459, "c": 4.32}, "sites": [["Ga", "4f", 0.1751, 0.1751, 0], ["Sb", "4g", 0.1829, 0.8171, 0]], "relaxed_in": "r²SCAN+rVV10", "starting_structure": "a calculated one from the Alexandria database"}, "ground_state": {"method": "r²SCAN+rVV10", "program": "dft", "energy_above_hull_meV_per_atom": 92, "magnetic_order": "none"}, "notes_on_the_results": {"notes": ["Among the atoms of Sb, Vzz lies along 2 different directions.", "By Löwdin's projections, Sb's p orbital along the axis of Vzz holds 1.14 electrons, and the two across it 1.11 each on average. These counts move charge from anions to cations, so they compare only between sites with like neighbours, and to about 0.03 electron. In our tests an imbalance of under 0.2 electron followed the gradient poorly.", "The remaining notes are on the crystal's structure and ground state.", "The crystal lies 92 meV per atom above another structure of this formula, one from the Materials Project in space group F-43m.", "In r²SCAN+rVV10, a gap as narrow as this crystal's is often half the real one, or less."]}, "run_times": {"this_property": ["r²SCAN+rVV10 single point with electric field gradients (8 atoms, 160 k-points): 11 s on 4 vCPUs (AMD EPYC).", "r²SCAN+rVV10 single point (8 atoms, 160 k-points): 18 s on 4 vCPUs (AMD EPYC).", "Together these used 1.9 vCPU-minutes."]}}